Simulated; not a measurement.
{"fragment": "CCC", "formula": "C3", "face": "Mo₅Si₃(110)", "about": "Part of a network of reactions for the thermal atomic layer deposition of Mo5Si3 on itself. The slab was cut from the crystal at rev-vdW-DF2's lattice (a = 9.661, c = 4.905 Å), and is 6.8 Å thick, with its lowest 39% of atoms held and Si outermost. In rev-vdW-DF2 it had the lowest surface energy of 18 endings of 3 low-index faces that aren't polar, each in its smallest cell, at chemical potentials midway between those of the film's equilibria with its two neighbouring solids. In rev-vdW-DF2's tests of this slab with Cl, CO and an adatom, a finer k-mesh than the energies' moved an energy of adsorption by up to 0.01 eV (0.7%), a wider cell (where the site was the same) by 0.010 eV (0.5%), and more held layers by 0.11 eV (5.8%), where the percentages are of those energies' mean size.", "method": "Plane-wave PAW DFT. rev-vdW-DF2 made the structures and vibrations, from starts that learned potentials proposed, and r²SCAN+rVV10, optB88-vdW and RPBE are single points on those structures. optB88-vdW is close kin to rev-vdW-DF2, so their agreement shows little, and RPBE has no dispersion, so it binds large fragments too weakly. A star marks what is adsorbed. Each fragment is alone in its cell on a clean face, where a film that grows is crowded and rough. Energies are electronic, with no zero-point energy unless they say so. The slab is Mo30Si24, with its lowest 21 atoms held, in a cell of 1.01 nm² by 20 Å, with a dipole correction. Its k-mesh is 2×2 shifted for structures and 3×3 for energies, which are extrapolated from a Gaussian smearing of 0.2 eV. Each energy had a search for lower electronic states. rev-vdW-DF2's also tested for a magnet, and the other methods have spin only where it found one. Free molecules and solids were relaxed in rev-vdW-DF2 too, in cells and meshes of their own, and each method has one cutoff for them and the slab. Atoms count as bonded within 1.22 times the sum of their covalent radii plus 0.1 Å, and hollows of different stacking aren't told apart. Wavenumbers are with the slab held still, so by the reduced mass the stretch of a bond to one of its atoms is too low, by up to about half where that atom is much the lighter.", "search": "The learned potential PET-MAD relaxed 112 starts, which were made by docking it at random sites. It then tried 64 changes to the lowest. Another learned potential relaxed 144 more starts. DFT relaxed 2 of the proposed structures.", "known_errors": ["Against 9 binding energies of H, O and small molecules on Ru, Rh and Ir, derived from measurements, the mean absolute error was 0.33 eV (29% of the mean size) in rev-vdW-DF2, 0.49 (43%) in r²SCAN+rVV10, 0.33 (29%) in optB88-vdW and 0.29 (25%) in RPBE. In rev-vdW-DF2, all of them were too strong. RPBE's error is mostly that of NH₃ and two alkanes, which it binds too weakly or not at all. In rev-vdW-DF2, 7 differences between them of over 0.2 eV (0.61 on average) were 25% off, and 100% had the right sign. So rev-vdW-DF2 missed our pass mark (0.2 eV and 25%, with differences under 50% off and 85% right in sign). Trends between faces are barely tested. No measured case had a halogen, a precursor or a large ligand, or was on Mo or a compound.", "No measured case had B, Si, P, a bare cluster or a C–C scission, and the error in an energy of formation grows with each atom.", "A random 75 early fragments were searched again, about three times as hard and from another seed. In rev-vdW-DF2 that found a state over 0.1 eV lower (3% of a mean formation energy) in 6 of them, by at most 0.8 eV. The larger ones among them had had about 50 to 65 starts on PET-MAD, where later ones have 112."], "first_starts_that_became_something_else_on_PET-MAD": {"cyclo[CCC]*": 2}, "formation_energy_eV": {"reaction": "3 CH4(g) → CCC* + 6 H2(g)", "rev-vdW-DF2": 5.01, "r²SCAN+rVV10": 5.53, "optB88-vdW": 4.99, "RPBE": 5.81, "range": "0.82 eV, 15% of their mean size (0.54 eV without RPBE)", "signs": "agree"}, "formation_energy_per_atom_eV": {"rev-vdW-DF2": 1.67, "r²SCAN+rVV10": 1.84, "optB88-vdW": 1.66, "RPBE": 1.94}, "in_rev-vdW-DF2": {"bonded": "C to 1 Mo and 2 Si; C to 1 Mo; C to 2 Mo", "bonds_to_the_slab_Å": {"C1–Si(s)": [1.89, 1.89], "C1–Mo(s)": [2.33], "C2–Mo(s)": [2.21], "C3–Mo(s)": [2.09, 2.2]}, "own_bonds_Å": {"C1–C2": 1.38, "C2–C3": 1.29}, "bader_charge_e": -2.12, "bader_charges_e": {"C1": -1.36, "C2": -0.33, "C3": -0.42}, "work_function_eV": {"clean": 4.92, "with_it": 4.95}, "d_band_centre_of_the_bonded_atoms_when_clean_eV": -0.32, "largest_move_of_a_slab_atom_Å": 0.18, "wavenumbers_cm-1": "189 346 362 453 517 575 579 1147 1712", "poses_and_their_eV_above_it_on_the_structures_mesh": [["C to 1 Mo and 2 Si; C to 1 Mo; C to 2 Mo", 0.0], ["C to 2 Mo and 1 Si (×2); C to 2 Mo", 0.14]], "structure_Å": "C1 0.00 0.00 1.02; C2 0.93 1.00 1.24; C3 1.75 1.88 0.76; Mo(s) 0.82 0.88 -0.97; Si(s) 0.31 -1.58 0.04; Si(s) -1.60 0.19 0.04; Mo(s) 2.67 2.87 -0.83"}, "run_times": ["a search for a fragment's poses with the learned potential PET-MAD (57 atoms): 353 s on 16 vCPUs (AMD EPYC).", "relaxations with a learned potential, and not DFT (57 atoms): 25 s on one shared H100.", "rev-vdW-DF2 relaxation of a slab, 3 runs (54 to 57 atoms): 20 to 107 s each on 16 vCPUs (AMD EPYC, Intel Xeon).", "rev-vdW-DF2 single point on a slab, with a search for lower electronic states, 3 runs (54 to 57 atoms): 11 to 367 s each on 16 vCPUs (AMD EPYC, Intel Xeon).", "r²SCAN+rVV10 single point on a slab, with a search for lower electronic states, 2 runs (54 to 57 atoms): 95 to 190 s each on 16 vCPUs (AMD EPYC, Intel Xeon).", "optB88-vdW single point on a slab, with a search for lower electronic states, 2 runs (54 to 57 atoms): 24 to 56 s each on 16 vCPUs (AMD EPYC, Intel Xeon).", "RPBE single point on a slab, with a search for lower electronic states, 2 runs (54 to 57 atoms): 32 to 61 s each on 16 vCPUs (Intel Xeon).", "rev-vdW-DF2 force constants of an adsorbate by finite differences in the DFT code (57 atoms): 382 s on 16 vCPUs (Intel Xeon)."]}